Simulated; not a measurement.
{"formula": "KCuSe", "space_group": "Cmcm", "property": "relaxed structure and formation energy", "method": {"name": "r²SCAN+rVV10", "program": "dft"}, "notes": ["A learned potential took the relaxation's first steps, and DFT finished it. No distortion of lower symmetry was looked for, except any that an order of spins or orbitals brings, so the crystal may be unstable against one.", "The hull is built from a list of measured and predicted phases of these elements, in the same method. Most of those were relaxed by a learned potential and then loosely by DFT, which in a few left the potential's cell as it was.", "In our tests the cohesive energies of 22 transition metals missed by 0.4 eV per atom on average, and a compound carries its elements' errors in proportion.", "The formation energy is relative to bcc K, fcc Cu and trigonal Se.", "r²SCAN+rVV10 puts Cu's and Ag's filled d levels too high, so such a compound's gap is typically 0.6 to 1.1 eV too narrow, and can close."], "structure": {"cell": {"a": 4.802, "b": 14.674, "c": 4.915}, "sites": [["K", "4c", 0, 0.3531, 0.25], ["Cu", "4a", 0, 0, 0], ["Se", "4c", 0, 0.1299, 0.25]], "relaxed_in": "r²SCAN+rVV10", "before_relaxation": {"source": "a calculated one from the Alexandria database", "space_group": "Cmcm", "cell": {"a": 4.981, "b": 14.9, "c": 5.019}, "sites": [["K", "4c", 0, 0.3537, 0.25], ["Cu", "4a", 0, 0, 0], ["Se", "4c", 0, 0.1288, 0.25]]}}, "values": {"formation_energy_eV_per_atom": -0.782, "energy_above_hull_meV_per_atom": 29, "cohesive_energy_eV_per_atom": 3.37, "band_gap_eV": 1.66, "gap_is_direct": false, "least_direct_gap_eV": 1.75, "density_g_per_cm3": 3.48, "volume_Å3_per_atom": 28.86, "magnetic_order": "none", "dimensions_of_bonding": 3, "is_polar": false, "nearest_neighbours_Å": {"Cu–Se": 2.27, "K–Se": 3.28}, "neighbours": {"K": "5 Se (1 at 3.28 and 4 at 3.44 Å) and 4 Cu at 3.45 Å", "Cu": "2 Se at 2.27 Å and 2 Cu at 2.46 Å", "Se": "2 Cu at 2.27 Å (66° apart) and 5 K (1 at 3.28 and 4 at 3.44 Å)"}, "lowest_mixture_of_other_formulas": [{"formula": "K3Cu4Se4", "space_group": "Pbam", "share_of_atoms": 0.733, "formation_energy_eV_per_atom": -0.754, "structure_is_by_analogy": true}, {"formula": "K2Se", "space_group": "Fm-3m", "share_of_atoms": 0.2, "formation_energy_eV_per_atom": -1.292, "structure_is_from": "the Materials Project"}, {"formula": "Cu", "share_of_atoms": 0.067}], "energy_above_that_mixture_meV_per_atom": 29}, "measured": ["Measured on KCuSe (P63/mmc): volume 24.06 Å³/atom (diffraction)."], "notes_on_the_results": {"notes": ["Another structure of this formula, a measured one (COD 7221372) in space group P6_3/mmc, lies 18 meV per atom below the crystal. That structure has a formation energy of −0.800 eV per atom and 23.5 Å³ per atom, and is listed with 6 atoms in its primitive cell. On its own mesh of k-points, that structure's gap is 0.6 eV in r²SCAN+rVV10 (a full calculation, which looks between those k-points, may find it up to 1 eV narrower, or closed).", "The relaxed crystal is itself among the listed phases, one from Alexandria.", "No moments survive from a start with parallel spins.", "The band gap is indirect, from the zone-boundary point k = (0, 1, 0) to Γ. The least direct gap lies at Γ. Here k is in the reciprocal axes of the conventional cell."], "on_the_method": {"known_error": "On compounds with a large volume per atom in our tests, it missed measured formation enthalpies by 0.06 eV per atom and volumes by 1.7% on average. Its competing phases and elements may have used any of our builds. Put on one zero, their energies agreed within 0.13 meV per atom in nine of ten, but about one magnetic run in fifty ended in another state."}}, "run_times": {"relaxation_and_ground_state": ["The learned potential PET-MAD, first guess at the structure, which DFT may not use (6 atoms): 18 s on 4 vCPUs (Intel Xeon).", "r²SCAN+rVV10 single point, 2 runs (6 atoms): 12 s (75 k-points, spin-polarised) and 12 s (216 k-points) on 4 vCPUs (Intel Xeon).", "r²SCAN+rVV10 relaxation (6 atoms, 75 k-points, 5 steps): 11 s on 4 vCPUs (Intel Xeon).", "r²SCAN+rVV10 single point with band energies, 2 runs (6 atoms, 75 k-points): 8 s (bands at 8 k-points) and 9 s (bands at 63 k-points) on 4 vCPUs (Intel Xeon).", "Together these used 4.7 vCPU-minutes."]}}